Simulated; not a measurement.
{"material": "amorphous Zn₃₈Sn₃₃In₂₉ oxide", "nominal_atomic_percent": {"In": 11.72, "O": 59.6, "Sn": 13.33, "Zn": 15.35}, "how_its_cells_were_made": "The learned potential PET-MAD-S 1.6 cooled 6 melts of about 102 atoms (starting temperature 3400 to 4000 K) at 74 to 89 K/ps, with its pressure corrected to DFT's, to 45% of their starting temperature, and then to 300 K in a few ps. VASP, in r²SCAN+rVV10 without spin, then relaxed each glass's atoms and volume at 0 K. Springs kept the hot anions from pairing. So fast a quench leaves more disorder than a real glass has, and the composition may really crystallise or unmix.", "cell": "Number 4 of 6. One cell's values scatter about the glass's.", "atoms_in_the_cell": {"In": 12, "O": 62, "Sn": 14, "Zn": 16}, "structure": {"method": "A learned potential's quench, last relaxed in r²SCAN+rVV10 by our DFT code.", "cubic_cell_side_angstrom": 10.86, "positions_angstrom": {"In": [[6.69, 0.16, 8.14], [6.55, 1.39, 0.3], [9.52, 1.15, 9.31], [6.37, 6.59, 1.04], [4.81, 6.09, 7.22], [0.92, 3.64, 9.92], [5.03, 9.7, 2.16], [10.47, 6.43, 4.51], [8.25, 7.15, 9.09], [6.19, 0.98, 4.48], [6.93, 4.17, 8.79], [2.65, 7.27, 1.66]], "O": [[5.7, 5.34, 5.4], [2.8, 4.54, 9.42], [4.46, 7.92, 0.82], [3.33, 5.25, 1.62], [2.91, 5.1, 4.22], [9.72, 7.69, 3.01], [4.53, 7.72, 5.82], [8.36, 5.7, 1.41], [0.88, 6.09, 2.66], [5.23, 1.37, 9.16], [5.05, 10.41, 0.14], [0.44, 5.16, 8.39], [4.0, 7.04, 8.89], [6.52, 0.49, 2.24], [8.6, 5.14, 9.58], [6.86, 6.17, 7.72], [8.61, 4.76, 4.26], [6.71, 7.89, 10.29], [2.72, 5.91, 6.8], [8.22, 3.87, 6.98], [7.95, 2.84, 1.76], [2.93, 10.51, 6.03], [0.25, 10.77, 6.95], [6.31, 9.84, 5.14], [6.53, 8.29, 2.62], [7.78, 0.02, 10.06], [5.84, 5.64, 2.84], [9.73, 7.87, 10.58], [8.37, 1.48, 4.4], [2.7, 2.54, 6.3], [3.72, 7.89, 3.39], [9.15, 10.18, 2.02], [1.03, 8.15, 8.19], [8.48, 0.84, 7.46], [4.55, 2.27, 0.62], [4.21, 0.22, 3.49], [5.07, 3.99, 7.87], [5.67, 2.87, 3.62], [0.93, 8.55, 1.41], [0.7, 0.34, 3.4], [5.55, 1.21, 6.51], [9.23, 9.59, 5.03], [5.79, 4.86, 10.67], [7.44, 7.33, 4.99], [1.68, 7.01, 10.51], [8.66, 8.68, 7.77], [2.62, 1.73, 8.85], [10.71, 4.92, 0.44], [2.9, 9.63, 9.65], [2.18, 0.35, 0.91], [2.5, 2.4, 3.2], [10.51, 2.32, 5.84], [2.03, 3.19, 0.78], [10.61, 10.41, 10.11], [0.38, 4.65, 5.32], [0.03, 3.23, 2.7], [5.46, 9.4, 8.05], [7.84, 2.66, 9.95], [0.91, 7.92, 5.36], [9.53, 6.24, 6.49], [10.35, 2.19, 0.24], [10.77, 2.61, 8.39]], "Sn": [[9.57, 0.54, 5.8], [1.81, 4.28, 2.67], [0.94, 1.62, 1.79], [4.21, 2.24, 7.57], [2.06, 6.36, 8.64], [1.01, 8.93, 10.19], [3.48, 0.66, 10.31], [10.22, 4.13, 7.05], [8.95, 3.93, 0.39], [5.59, 7.24, 4.14], [7.68, 5.53, 5.92], [4.81, 8.63, 9.8], [3.96, 4.16, 0.1], [10.24, 6.7, 1.28]], "Zn": [[8.2, 8.95, 3.4], [7.21, 4.17, 3.0], [7.65, 8.9, 6.17], [4.65, 4.39, 4.04], [2.7, 7.18, 5.06], [8.44, 1.02, 2.49], [10.84, 9.5, 2.86], [2.46, 0.53, 4.36], [9.76, 3.17, 4.25], [8.94, 9.65, 0.17], [4.27, 1.94, 2.54], [4.64, 9.69, 6.2], [1.27, 1.51, 7.21], [1.58, 9.38, 6.65], [2.2, 4.29, 5.86], [10.29, 8.05, 6.96]]}}, "density": {"method": "The volume that VASP's r²SCAN+rVV10 gave after the learned potential's quench.", "known_error": "It was 4% from the measured density (root mean square) in 45 oxide glasses and dense films.", "g_per_cm3": 6.58}, "thermal_conductivity": {"method": "Calculated by the harmonic theory of Allen and Feldman, in r²SCAN+rVV10 without spin, by our plane-wave PAW DFT code. That relaxed the cell's atoms again at its volume, to 0.003 eV/Å, and found its force constants by perturbation theory, at 500 eV and Γ. They were interpolated to 4×4×4 wavevectors, with the long-ranged forces of the Born charges. A mode's diffusivity sums its couplings to the others by the heat flux, and we gave that sum's delta function a Gaussian's standard deviation of 0.98 meV, which is four spacings of the lower half of the modes. The modes have Bose–Einstein statistics, and the structure is frozen at every temperature. Anharmonicity, the long free paths of sound waves, any electrons' heat and a film's interfaces are left out.", "known_error": "It usually reads low, and it failed its check on films. For about 55 bulk oxide glasses at room temperature, it gave a median 0.8 of the measured value, and 0.65 to 1.1 for eight in ten. About a quarter of those were measured as diffusivities, which we multiplied by our own heat capacities. For 19 oxide and nitride films the median was 0.8 too, but that range was 0.5 to 1.6, and it predicted the changes between one laboratory's films no better than assuming none. In–Zn and In–Ga–Zn oxides read 0.45 to 0.75, and no oxide of Hf or Zr could be checked. Other temperatures are nearly unchecked, and the cold values can be much lower still, as Si₃N₄'s was at 100 K.", "at_300_k_w_per_m_k": 0.808, "along_x_y_and_z_at_300_k_w_per_m_k": [0.839, 0.795, 0.789], "by_temperature_w_per_m_k": {"100 K": 0.447, "150 K": 0.591, "200 K": 0.691, "250 K": 0.76, "300 K": 0.808, "400 K": 0.866, "500 K": 0.897, "600 K": 0.915}}, "dielectric_response": {"method": "Perturbation theory in r²SCAN+rVV10 by our DFT code, on a shifted 2×2×2 mesh, with the ions' part from the harmonic modes at Γ. One soft mode can dominate that part in a cell.", "known_error": "These weren't themselves checked against measurements. In 356 oxide cells both constants were a median 2% above those of a method in VASP, whose static constant erred by about 25% against measured oxides. That one was 1.6 to 1.8 times too high for five of nine films with much La or Zr, and only 0.4 to 0.6 of the four highest measured constants, those of Nb₂O₅, SrTa₂O₆, LaLuO₃ and a bismuth borate.", "electronic_dielectric_constant": 4.44, "static_dielectric_constant": 15.3, "mean_born_charges_e": {"In": 3.35, "O": -2.11, "Sn": 4.01, "Zn": 2.18}}, "run_times": ["r²SCAN+rVV10 relaxation, perturbation theory with a field and Allen–Feldman sums in our DFT code (104 atoms): 788 s on 16 vCPUs (AMD EPYC)."]}